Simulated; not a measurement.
{"step": "Rh(cod)(Cp)* → Rh(Cp)* + cod*", "covered_by": "H*, 8 in the cell, or 5.1 a nm²", "abbreviations": {"cod": "1,5-cyclooctadiene, C8H12", "Cp": "cyclopentadienyl, C5H5"}, "face": "Rh(111)", "about": "Part of a network of reactions for the thermal atomic layer deposition of Rh on itself. The slab was cut from the crystal at rev-vdW-DF2's lattice (a = 3.811 Å), and is 6.6 Å thick, with its lowest 50% of atoms held. In rev-vdW-DF2's tests of this slab with Cl, CO and an adatom, a finer k-mesh than the energies' moved an energy of adsorption by up to 0.01 eV (0.6%), a wider cell (where the site was the same) by 0.04 eV (2.1%), and more held layers by 0.06 eV (3.0%), where the percentages are of those energies' mean size. The clean slab has no moment in rev-vdW-DF2, but r²SCAN+rVV10 has a magnetic state that is 3 meV an atom lower, which isn't used.", "method": "Plane-wave PAW DFT in our DFT code. rev-vdW-DF2 made the structures and vibrations, from starts that learned potentials proposed, and r²SCAN+rVV10, optB88-vdW and RPBE are single points on those structures. optB88-vdW is close kin to rev-vdW-DF2, so their agreement shows little. RPBE has no dispersion, so it binds large fragments too weakly, to the slab and to each other. A star marks what is adsorbed. Energies are electronic, with no zero-point energy unless they say so. PET-MAD ran with D3 dispersion. The slab is Rh100, with its lowest 50 atoms held, in a cell of 1.57 nm² by 25 Å, with a dipole correction. Its k-mesh is 2×2 shifted for structures and 3×3 for energies, which are extrapolated from a Gaussian smearing of 0.2 eV. Each energy had a search for lower electronic states. rev-vdW-DF2's also tested for a magnet, and the other methods have spin only where it found one. In a bond or a structure the slab's atoms are marked (s) and the layer's (l), and z is from the slab's highest atom under the layer alone. Atoms count as bonded within 1.22 times the sum of their covalent radii plus 0.1 Å, and hollows of different stacking aren't told apart. Wavenumbers are with the slab held still, so by the reduced mass the stretch of a bond to one of its atoms is too low, by up to about half where that atom is much the lighter. The layer is held still too, so the stretch of a heavy atom's bond to one of its light atoms can be several times too low. The layer's copies are spectators, and whatever the equation names is added to them. Every structure has that same count, which stay whole on the slab but are arranged anew, and its energy is taken against the layer alone, as its own search arranged it, which needn't be the lowest way. What is added can squeeze the spectators into the rest of a small cell, which can cost more than on a wide face at this coverage. Only a metal atom that is added, bare or in a complex, may bond to spectators, and not if one of its ligands is their like. Any other bond to one counts as another species, and so as another step. Whether such a layer would form, or last at a process's temperature, isn't tested here. Each reactant and product is at its lowest found, in a cell of its own with the whole layer. But Rh(cod)(Cp)* was sought by landing the free molecule, so a lower form may lie behind a barrier. A path may pass through such a form, and the values still count from the given one.", "the_layer_alone_in_rev-vdW-DF2": {"copies_by_their_bonds": {"H to 3 Rh": 8}}, "search": "The learned potential PET-MAD began 64 scans, tried tops in 208 further arrangements of the spectators, and refined the lowest. DFT tried 3 of its lowest paths, and a lower one may exist. Moves between sites, of the spectators too, are taken to be faster than the step.", "known_errors": ["Against 15 barriers of small molecules on Ru, Rh, Ir and NiAl, derived from measurements (three are those of functionals that match molecular beams, one of them RPBE), the mean absolute error was 0.41 eV (46% of the mean size) in rev-vdW-DF2, 0.50 (55%) in r²SCAN+rVV10, 0.35 (39%) in optB88-vdW and 0.16 (18%) in RPBE. On average rev-vdW-DF2 put the 7 from the gas 0.56 eV (77%) too low, the 5 splittings on the surface 0.29 eV (31%) too low and the 3 recombinations 0.28 eV (22%) too high. In rev-vdW-DF2, 29 differences between them of over 0.2 eV (0.87 on average) were 58% off, and 86% had the right sign. So rev-vdW-DF2 missed our pass mark (0.2 eV and 25%, with differences under 50% off and 85% right in sign). RPBE met it. Trends between faces are barely tested. No measured case had a halogen, a precursor or a large ligand, or was on Mo or a silicide.", "In all 26 whole reactions that were checked against tabulated enthalpies (of metal halides, carbonyls and RuO₄), all four methods put the way from the gaseous precursor to the film too far uphill, by a mean 1.6 to 1.9 eV a molecule (47% to 57% of the mean size). Their spread doesn't show this error, and how it's shared among the steps is unknown.", "That check is of clean faces. Among spectators only two values were checked, water's binding among O on Ru and CO's barrier to burning among O on Rh (with 0.44 of a layer, against the measured 0.5), and the mean absolute error was 0.18 eV (20% of the mean size) in rev-vdW-DF2, 0.33 (37%) in r²SCAN+rVV10, 0.18 (21%) in optB88-vdW and 0.27 (30%) in RPBE. These are too few for a pass.", "A lower arrangement may exist. A fragment that is no step's reactant has seldom had such a start.", "Of 161 random states and tops on covered faces, a search twice as long from another seed found one lower by over 0.1 eV for 29 (18%), by 1.12 eV at most, and only a higher one for 25. It found one for 1 of the 2 that had none.", "In 14 random cases with no spin in the narrower cells, VASP's r²SCAN+rVV10 gave the saddles' heights over their two ends within 0.008 eV of this program's on average (1.0% of their mean size), and 0.04 eV at worst."], "outcome": "The top is a saddle that was converged on DFT's forces, with a negative curvature along its mode. DFT relaxations from its two sides gave the structures before and after it. Those could stop at 0.05 eV/Å, so either may be a shelf and no true minimum. It's the highest point of a path of several stages, not all of which DFT followed. The reactants are still whole on both sides of this saddle, so it only changes how they're bound. A further search went on from there towards the products, and its top lies 0.92 eV lower in rev-vdW-DF2.", "top_above_the_reactants_eV": {"covered": {"rev-vdW-DF2": 1.63, "r²SCAN+rVV10": 1.72, "optB88-vdW": 1.49, "RPBE": 1.97, "range": "0.48 eV, 28% of their mean size (0.23 eV without RPBE)"}, "clean": {"rev-vdW-DF2": 1.72, "r²SCAN+rVV10": 1.81, "optB88-vdW": 1.58, "RPBE": 2.06}}, "top_above_the_free_molecule_eV": {"covered": {"rev-vdW-DF2": 0.15, "r²SCAN+rVV10": -0.18, "optB88-vdW": 0.05, "RPBE": 2.26, "range": "2.44 eV, 370% of their mean size (0.33 eV without RPBE)", "signs": "differ"}, "clean": {"rev-vdW-DF2": 0.18, "r²SCAN+rVV10": -0.12, "optB88-vdW": 0.08, "RPBE": 2.24}}, "rise_of_the_top_from_the_clean_face_eV": {"rev-vdW-DF2": -0.02, "r²SCAN+rVV10": -0.05, "optB88-vdW": -0.03, "RPBE": 0.02, "range": "0.07 eV, of values near zero (0.03 eV without RPBE)", "signs": "too near zero to tell"}, "rates": {"about": "By transition-state theory, at kT/h over the highest in free energy of the top and the two sides, with no tunnelling, diffusion or count of equivalent paths. Where two fragments meet, a constant is per site, and is to be multiplied by both coverages. The adsorbate's atoms vibrate harmonically on a rigid slab, with imaginary modes and those under 50 cm⁻¹ raised to that, which understates the entropy of what is loosely bound. They leave out the layer's own vibrations and the entropy of its arrangements. The products apart have no energy here, so no rise to them is counted.", "°C": [200, 300, 400], "forward": {"rev-vdW-DF2_zero_point_change_to_the_top_eV": -0.16, "rev-vdW-DF2_prefactor_over_the_top_at_300_°C_per_s": "4.7e+13", "log10_rate_constant_per_s": {"rev-vdW-DF2": [-2.1, 0.8, 2.8], "r²SCAN+rVV10": [-3.0, 0.0, 2.1], "optB88-vdW": [-0.5, 2.1, 3.9], "RPBE": [-5.7, -2.2, 0.2], "range": [5.2, 4.3, 3.7], "range_without_RPBE": [2.5, 2.1, 1.8]}}, "from_the_gas": {"about": "Of an ideal gas that is trapped at every collision, and then either leaves or takes this step, on 15 sites a nm². It assumes a free way to where the path begins, which may be a ready hole in the layer, so the real chance may be orders of magnitude lower.", "collisions_per_site_and_s_at_10_Pa": [4900.0, 4400.0, 4100.0], "log10_chance_per_collision_if_the_way_in_is_free": {"rev-vdW-DF2": [-4.5, -4.3, -4.2], "r²SCAN+rVV10": [-1.0, -1.5, -1.7], "optB88-vdW": [-3.4, -3.4, -3.4], "RPBE": [-26.9, -22.9, -20.0], "range": [25.9, 21.4, 18.3], "range_without_RPBE": [3.5, 2.8, 2.5]}}}, "in_rev-vdW-DF2": {"apart": {"Rh(cod)(Cp)*": "C to 1 Rh (×5)"}, "along_the_path": {"before": {"eV_against_the_top_on_the_structures_mesh": -1.35, "parting_Rh1–C14_Å": 2.12, "bonded": "H to 1 Rh"}, "top": {"eV_against_the_top_on_the_structures_mesh": 0.0, "parting_Rh1–C14_Å": 2.24, "bonded": "C to 1 Rh (×2); H to 1 Rh"}, "after": {"eV_against_the_top_on_the_structures_mesh": -1.08, "parting_Rh1–C14_Å": 2.25, "bonded": "Rh to 2 Rh; C to 1 Rh (×2); H to 1 Rh"}}, "at_the_top": {"bonds_to_the_slab_Å": {"C12–Rh(s)": [2.12], "C14–Rh(s)": [2.21], "H15–Rh(s)": [2.0]}, "own_bonds_Å": {"C2–C4": 1.36, "C4–C6": 1.5, "C6–C9": 1.54, "Rh1–C12": 2.4, "C9–C12": 1.52, "Rh1–H13": 1.93, "C12–H13": 1.18, "Rh1–C14": 2.24, "C12–C14": 1.47, "Rh1–H15": 2.01, "C14–H15": 1.18, "C14–C16": 1.52, "C2–C19": 1.5, "C16–C19": 1.55, "Rh1–C22": 2.2, "Rh1–C24": 2.23, "C22–C24": 1.44, "Rh1–C26": 2.24, "C24–C26": 1.42, "Rh1–C28": 2.25, "C26–C28": 1.44, "Rh1–C30": 2.23, "C22–C30": 1.43, "C28–C30": 1.43}, "bader_charge_e": 0.32, "bader_charges_e": {"Rh1": 0.42, "C2": -0.04, "C4": -0.05, "C6": 0.04, "C9": 0.04, "C12": -0.16, "C14": -0.24, "C16": 0.05, "C19": 0.05, "C22": -0.08, "C24": -0.07, "C26": -0.09, "C28": -0.07, "C30": -0.08}, "work_function_eV": {"the_layer_alone": 5.48, "with_it": 3.84}, "wavenumbers_cm-1": "196i 26 41 46 53 80 83 97 131 142 148 177 197 232 251 280 289 314 324 338 400 461 483 503 556 576 636 671 681 734 770 780 786 790 804 810 817 834 859 867 875 877 944 953 967 973 988 997 1028 1030 1035 1061 1080 1102 1133 1166 1176 1199 1216 1235 1244 1270 1287 1306 1314 1316 1319 1334 1383 1387 1398 1405 1412 1419 1461 1591 2157 2169 2814 2860 2905 2950 2959 2961 2978 3003 3013 3044 3061 3062 3126 3143 3149", "to_the_nearest_spectators_Å": ["H15–H(l) 2.99", "H13–H(l) 3.06", "H23–H(l) 3.46"], "structure_Å": "Rh1 0.00 0.00 3.24; C2 2.02 0.74 5.10; H3 1.83 -0.10 5.77; C4 1.10 1.74 5.06; H5 0.25 1.67 5.75; C6 1.19 3.02 4.27; H7 1.77 3.77 4.84; H8 0.17 3.43 4.18; C9 1.78 2.89 2.86; H10 1.50 3.82 2.31; H11 2.88 2.87 2.85; C12 1.26 1.69 2.08; H13 0.08 1.60 2.16; C14 1.93 0.39 2.17; H15 1.30 -0.55 1.81; C16 3.20 0.08 2.94; H17 3.26 -1.02 3.02; H18 4.09 0.38 2.35; C19 3.31 0.72 4.35; H20 4.05 0.14 4.91; H21 3.71 1.74 4.25; C22 -1.24 -1.82 3.11; H23 -1.20 -2.52 2.27; C24 -2.12 -0.69 3.23; H25 -2.85 -0.37 2.48; C26 -1.86 -0.06 4.47; H27 -2.36 0.83 4.86; C28 -0.85 -0.82 5.15; H29 -0.45 -0.61 6.14; C30 -0.45 -1.90 4.30; H31 0.29 -2.66 4.53; Rh(s) 0.85 2.11 0.04; Rh(s) 2.17 -0.19 0.04; H(l) 2.13 -3.30 0.96; H(l) -1.85 3.64 0.95; H(l) -1.89 -5.64 0.96"}}, "notes": ["On the clean face, the reactants are still whole on both sides of the saddle, so it only changes how they're bound.", "In RPBE the reactant lies above the free molecule at this structure, so barriers and rates from that state mean little there."], "doubts": ["The barrier to getting through the layer from the gas has no estimate here, and may be what limits this step."], "run_times": ["a search for a fragment's layers with the learned potential PET-MAD (137 atoms): 1,607 s on 16 vCPUs (AMD EPYC).", "anneals by molecular dynamics, and relaxations with a learned potential, and not DFT (108 atoms): 67 s on one shared H100.", "relaxations with a learned potential, and not DFT (108 atoms): 1 s on one shared H100.", "rev-vdW-DF2 relaxation of a slab in our DFT code, 4 runs (108 atoms): 54 to 100 s each on 16 vCPUs (AMD EPYC, Intel Xeon).", "rev-vdW-DF2 single point on a slab in our DFT code, with a search for lower electronic states, 3 runs (108 atoms): 47 to 782 s each on 16 vCPUs (AMD EPYC).", "a search for a fragment's poses with the learned potential PET-MAD (131 atoms): 1,422 s on 16 vCPUs (AMD EPYC).", "a search for a step's saddles with the learned potential PET-MAD, 3 runs (131 to 139 atoms): 2,966 to 13,721 s each on 16 vCPUs (AMD EPYC, Intel Xeon).", "a search for a fragment's poses among spectators with the learned potential PET-MAD (139 atoms): 540 s on 16 vCPUs (Intel Xeon).", "rev-vdW-DF2 search for a saddle and its ends in our DFT code, with the learned potential PET-MAD choosing the steps, 2 runs (139 atoms): 12,137 to 14,840 s each on 16 vCPUs (AMD EPYC, Intel Xeon).", "r²SCAN+rVV10 single point on a slab in our DFT code, with a search for lower electronic states, 2 runs (108 to 139 atoms): 353 to 1,226 s each on 16 vCPUs (AMD EPYC, Intel Xeon).", "optB88-vdW single point on a slab in our DFT code, with a search for lower electronic states, 2 runs (108 to 139 atoms): 99 to 118 s each on 16 vCPUs (AMD EPYC).", "RPBE single point on a slab in our DFT code, with a search for lower electronic states, 2 runs (108 to 139 atoms): 66 to 214 s each on 16 vCPUs (AMD EPYC, Intel Xeon).", "rev-vdW-DF2 single point on a slab in our DFT code, with a search for lower electronic states (139 atoms): 1,513 s on 32 vCPUs (Intel Xeon).", "rev-vdW-DF2 force constants of an adsorbate by finite differences in our DFT code, 6 runs (139 atoms): 2,419 to 10,153 s each on 16 vCPUs (AMD EPYC, Intel Xeon)."]}